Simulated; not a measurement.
{"formula": "La3Ni", "space_group": "Pnma", "property": "relaxed structure and ground state", "method": {"name": "r²SCANh", "program": "dft", "in_general": "The crystal is relaxed with density functional theory in a plane-wave PAW code, using r²SCANh, a hybrid of r²SCAN with a tenth of exact exchange, with spin. DFT starts from a learned potential's guess (PET-MAD or PET-OMat) where that lies near the starting structure, and from the starting structure too where the guess goes far. A few collinear magnetic orders are tried wherever a moment survives, and the relaxation keeps the starting symmetry unless such an order lowers it. All this is at 0 K, for perfectly ordered crystals, without zero-point energy, spin–orbit coupling, a Hubbard U or long-range dispersion forces. Here r²SCAN relaxes each crystal first and searches its magnetic orders. r²SCANh then relaxes it again on a coarser k-mesh, and its energy is corrected to the usual mesh by the change that r²SCAN shows between the two. That leaves an error of about 2 meV per atom in an insulator, and up to 20 in a metal. Where both functionals give a crystal no moments and a gap of over 0.15 eV, and r²SCAN shows that the coarser mesh displaces its structure, that is corrected in the same way.", "caveats": ["Elemental Ni's magnetic order and energy are in doubt, since its d orbitals have several states. In our tests in HSE06, a ferromagnet of lower symmetry lay 0.05 eV per atom below the cubic one that was compared."]}, "notes": ["r²SCANh began from r²SCAN's result, and ran on a coarser k-mesh. Its energy is corrected to the usual mesh by the change that r²SCAN shows between the two, which in a metal leaves it uncertain by 5 to 20 meV per atom.", "Elemental Ni's magnetic order and energy are in doubt, since its d orbitals have several states. In our tests in HSE06, a ferromagnet of lower symmetry lay 0.05 eV per atom below the cubic one that was compared."], "values": {"volume_Å3_per_atom": 31.34, "density_g_per_cm3": 6.3, "formation_energy_eV_per_atom": -0.186, "band_gap_eV": 0.0, "magnetic_order": "ferromagnetic", "net_spin_moment_μB_per_formula_unit": 1.05, "largest_atomic_spin_moment_μB": 0.09}, "structure": {"cell": {"a": 7.142, "b": 10.494, "c": 6.689}, "sites": [["La", "4c", 0.0549, 0.25, 0.1433], ["La", "8d", 0.1511, 0.0709, 0.6779], ["Ni", "4c", 0.3724, 0.25, 0.9371]], "relaxed_in": "r²SCANh", "starting_structure": "a calculated one from the Materials Project", "before_relaxation": {"space_group": "Pnma", "cell": {"a": 7.111, "b": 10.253, "c": 6.682}, "sites": [["La", "4c", 0.0423, 0.25, 0.1447], ["La", "8d", 0.1628, 0.0697, 0.6754], ["Ni", "4c", 0.3789, 0.25, 0.9331]]}}, "notes_on_the_results": {"notes": ["Relaxed La₃Ni: space group Pnma, 16 atoms in the primitive cell, 31.34 Å³ per atom, 6.30 g/cm³", "Neighbours: La1 has 2 Ni at 2.65 and 3.09 Å (146° apart) and 12 La at 3.70 to 4.10 Å [1 more Ni at 4.10 Å]. La2 has 2 Ni at 2.84 and 3.01 Å (96° apart) and 11 La at 3.54 to 4.10 Å [1 more Ni at 3.74 Å]. Ni has 6 La at 2.65 to 3.09 Å [trigonal prism].", "Formation energy: −0.186 eV per atom, from double hcp La (space group P6_3/mmc) and ferromagnetic fcc Ni (space group Fm-3m).", "Magnetism: ferromagnetic, with a net moment of 1.05 μB per formula unit (μ₀M = 0.098 T). The moments within atomic spheres, whose radii are about 0.4 of each atom's shortest bond and so grow with it, are La1 0.09, La2 0.08, Ni 0.08 μB. This order is the lowest that a search in r²SCAN found from 11 collinear starts.", "r²SCAN had relaxed the crystal to 30.50 Å³ per atom.", "Band gap (r²SCANh): none, so it is a metal."]}, "run_times": {"this_calculation": ["r²SCAN single point, 11 runs (16 atoms): from 12 s (24 k-points) to 9.4 min (72 k-points, spin-polarised, light settings) on 4 vCPUs, summing to 25 min.", "r²SCAN single point, 7 runs (16 atoms): from 16 s (200 k-points) to 89 s (200 k-points, spin-polarised) on 16 vCPUs (AMD EPYC), summing to 6.3 min.", "r²SCAN relaxation, 2 runs (16 atoms, 90 k-points): 36 s (6 steps) and 3.4 min (spin-polarised, 12 steps) on 16 vCPUs (AMD EPYC).", "r²SCANh single point, 2 runs (16 atoms, 24 k-points): 4.5 min and 17 min (spin-polarised) on 16 vCPUs (AMD EPYC).", "r²SCANh relaxation, 2 runs (16 atoms, 24 k-points): 16 min (6 steps) and 79 min (spin-polarised, 10 steps) on 16 vCPUs (AMD EPYC).", "Together these used 36 vCPU-hours."]}}